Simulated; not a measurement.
{"formula": "HfSi2O6", "space_group": "C2/c", "property": "surface energy and band edges", "of": {"face": "(1 0 0)", "termination": "2 O, with Si at 0.52 Å and O at 2.17 Å beneath it as cut"}, "method": {"name": "r²SCAN on a slab, with HSE06 for the band edges that are marked so", "program": "dft", "known_error": "In our tests on ten faces, ionisation energies were on average 0.4 eV off in HSE06 and 0.8 in r²SCAN, and up to 1.1 and 1.7 too low (MgO), and seven faces' affinities 0.3 and 0.4 eV off on average, and up to 0.9 and 1.2; the surface energy is untested."}, "notes": ["The band edges are the crystal's own, and leave out the face's states in the gap.", "The cut isn't flat, but goes round some atoms.", "The cut breaks 8.2 Hf–O (1.96 Å) bonds per nm², for the two new faces together.", "The slab is bare and stoichiometric. A learned potential (PET-OMat) chose its cut and starting positions, from which r²SCAN relaxed it, with its middle held. A reconstruction may have been missed.", "The values leave out spin–orbit coupling.", "The remaining notes are on the crystal's structure and ground state.", "The gap in r²SCAN is typically 20 to 30% too narrow, by our tests."], "caution": "Some of these results are doubtful; see the notes after them.", "structure": {"cell": {"a": 9.849, "b": 9.137, "c": 5.371, "beta": 109.33}, "sites": [["Hf", "4e", 0, 0.115, 0.25], ["Si", "8f", 0.2007, 0.4198, 0.2427], ["O", "8f", 0.1218, 0.0649, 0.6413], ["O", "8f", 0.1443, 0.2534, 0.212], ["O", "8f", 0.1441, 0.4996, 0.9589]], "relaxed_in": "r²SCAN", "starting_structure": "a calculated one from the Alexandria database", "slab": {"atoms": 90, "thickness_A": 23.2, "surface_cell": {"a": 5.37, "b": 9.14, "gamma": 90.0}}}, "values": {"surface_energy_J_per_m2": 1.12, "ionisation_energy_eV": 8.77, "electron_affinity_eV": 2.56, "ionisation_energy_hse06_eV": 9.65, "electron_affinity_hse06_eV": 2.21, "gap_at_face_eV": 5.27, "filled_surface_states_above_valence_top_eV": 0.4, "empty_surface_states_below_conduction_bottom_eV": 0.55, "tensile_surface_stress_averaged_over_directions_N_per_m": -0.9, "outer_atoms_move_out_from_slab_middle_A": {"O": {"least": -1.54, "greatest": 0.06}}}, "ground_state": {"method": "r²SCAN", "program": "dft", "energy_above_hull_meV_per_atom": 50, "magnetic_order": "none"}, "notes_on_the_results": {"notes": ["Those differ slightly, which adds to the error of any difference between the runs, and can by itself fail a check.", "Relaxing moves O atoms by up to 1.9 Å, so the values are of a face that has rearranged, and may no longer end as it was cut.", "The gap is wider than any in our tests, so the band edges may be off by more than in those."]}, "run_times": {"this_property": ["The learned potential PET-OMat, first guess at the structure, which DFT may not use (18 atoms): 10 s on 4 vCPUs (Intel Xeon).", "The learned potential PET-OMat, screening and relaxations of candidate slabs, 3 runs (at most 128 atoms): from 3.8 min (1 face) to 22 min (14 faces) on 16 vCPUs (AMD EPYC), summing to 30 min.", "r²SCAN relaxation in a fixed cell, 3 runs (cell with vacuum): from 25 s (36 atoms, 9 k-points, 5 steps) to 3.3 min (54 atoms, 6 k-points, 6 steps) on 4 vCPUs, summing to 4.4 min.", "r²SCAN relaxation in a fixed cell, 2 runs (9 k-points, cell with vacuum): 24 s (54 atoms, 6 steps) and 55 s (90 atoms, 7 steps) on 16 vCPUs.", "r²SCAN single point, 8 runs: from 8 s (18 atoms, 54 k-points) to 70 s (54 atoms, 12 k-points, cell with vacuum) on 4 vCPUs, summing to 3.4 min.", "r²SCAN single point (54 atoms, 12 k-points, cell with vacuum): 52 s on 16 vCPUs (Intel Xeon).", "r²SCAN single point (90 atoms, 9 k-points, cell with vacuum): 5 s on one H100 GPU.", "r²SCAN single point with band energies, 3 runs (cell with vacuum): from 40 s (54 atoms, 12 k-points, bands at 29 k-points) to 98 s (90 atoms, 9 k-points, bands at 20 k-points) on 16 vCPUs (AMD EPYC), summing to 3.4 min.", "HSE06 single point with band energies (18 atoms, 24 k-points, bands at 3 k-points): 21 s on 16 vCPUs (AMD EPYC).", "r²SCAN single point with band energies, 2 runs (18 atoms, bands at 1 k-point): 4 s (24 k-points) and 5 s (36 k-points) on 4 vCPUs (AMD EPYC).", "HSE06 single point, 2 runs (cell with vacuum): 3.8 min (36 atoms, 6 k-points) and 5.5 min (54 atoms, 4 k-points) on 16 vCPUs (AMD EPYC).", "r²SCAN relaxation in a fixed cell (90 atoms, 6 k-points, cell with vacuum, 5 steps): 35 s on 16 vCPUs (AMD EPYC).", "r²SCAN single point, 2 runs (cell with vacuum): 11 s (54 atoms, 6 k-points) and 33 s (90 atoms, 12 k-points) on 16 vCPUs (AMD EPYC).", "HSE06 single point (54 atoms, 6 k-points, cell with vacuum): 75 s on 16 vCPUs (AMD EPYC).", "Together these used 13 vCPU-hours and 5 s of an H100.", "These runs were for 3 cuts of its faces together."]}}